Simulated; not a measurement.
{"formula": "LiBa2PuO6", "space_group": "Fm-3m", "property": "relaxed structure and formation energy", "method": {"name": "r²SCAN+U (U = 1 eV on Pu)", "program": "dft", "known_error": "On 18 oxides and halides of Np and Pu in our tests, each left out of the fit of its elements' energies, it missed measured formation enthalpies by 0.04 eV per atom on average, but, partly against estimated enthalpies, it put some halides 0.05 to 0.27 too low."}, "notes": ["The values with spin–orbit coupling rest on a further run, with no atom moved and the spins started along c. All the others leave it out.", "The hull is built from a list of measured and predicted phases of these elements, in the same method. Most of those were relaxed by a learned potential and then loosely by DFT, which in a few left the potential's cell as it was.", "The energies of the metals with a U, and of O₂, F₂ and Cl₂, each have a shift that is fitted to measured formation enthalpies.", "The density takes Pu's mass number as 244.", "The formation energy is relative to bcc Li, bcc Ba, Pu's fitted energy and O₂'s fitted energy.", "The moments on plutonium are the spins alone, without the orbital moment, which opposes the spin and is usually as large or larger. The real moments on plutonium, and their order, may be quite different, or they may vanish.", "Plutonium has no stable isotope, so this crystal is radioactive.", "Its gap is called direct or indirect in the zone of the magnetic cell, which is twice as large as the crystal's primitive cell and folds its bands.", "The formation energy isn't corrected for spin–orbit coupling.", "In our tests on NpO₂ and PuO₂, the gap in r²SCAN+U was 0.9 to 1.4 eV too narrow (against the measured gaps in McCleskey et al., J. Appl. Phys. 113, 013515, 2013).", "With spin–orbit coupling a gap in r²SCAN+U is usually too narrow, so it needn't be nearer the real one than the gap without.", "r²SCAN+U can choose the wrong magnetic order, or give one to a crystal that really has none."], "caution": "Some of these results are doubtful; see the notes after them.", "values": {"formation_energy_eV_per_atom": -2.814, "energy_above_hull_meV_per_atom": 0, "band_gap_eV": 2.2, "gap_is_direct": true, "least_direct_gap_eV": 2.2, "density_g_per_cm3": 7.11, "volume_Å3_per_atom": 14.52, "magnetic_order": "antiferromagnetic", "kind_of_order_is_decided_in_this_method": true, "net_moment_μB_per_formula_unit": 0.0, "band_gap_with_spin_orbit_eV": 1.65, "dimensions_of_bonding": 3, "is_polar": false, "nearest_neighbours_Å": {"Pu–O": 2.0, "Li–O": 2.17, "Ba–O": 2.95}, "neighbours": {"Li": "6 O at 2.17 Å [LiO₆ octahedron]", "Ba": "12 O at 2.95 Å [BaO₁₂ cuboctahedron]", "Pu": "6 O at 2.00 Å [PuO₆ octahedron]", "O": "1 Pu at 2.00 Å, 1 Li at 2.17 Å and 4 Ba at 2.95 Å"}, "shortest_distances_of_other_pairs_Å": {"Li–Ba": 3.61, "Ba–Pu": 3.61}, "lowest_mixture_of_other_formulas": [{"formula": "Ba2PuO5", "space_group": "C2/c", "share_of_atoms": 0.64, "formation_energy_eV_per_atom": -3.037, "structure_is_from": "Alexandria"}, {"formula": "Li5PuO6", "space_group": "C2/m", "share_of_atoms": 0.24, "formation_energy_eV_per_atom": -2.348, "structure_is_from": "Alexandria"}, {"formula": "BaO2", "space_group": "I4/mmm", "share_of_atoms": 0.12, "formation_energy_eV_per_atom": -2.186, "structure_is_from": "the Materials Project"}], "energy_above_that_mixture_meV_per_atom": -45}, "structure": {"cell": {"a": 8.343}, "sites": [["Li", "4a", 0, 0, 0], ["Ba", "8c", 0.25, 0.25, 0.25], ["Pu", "4b", 0.5, 0.5, 0.5], ["O", "24e", 0.2605, 0, 0]], "relaxed_in": "r²SCAN+U (U = 1 eV on Pu)", "before_relaxation": {"source": "a calculated one from the Alexandria database", "space_group": "C2/m", "cell": {"a": 10.357, "b": 5.971, "c": 6.001, "beta": 125.4}, "sites": [["Li", "2a", 0, 0, 0], ["Ba", "4i", 0.2505, 0, 0.75], ["Pu", "2d", 0, 0.5, 0.5], ["O", "4i", 0.2621, 0, 0.2314], ["O", "8j", 0.0156, 0.2617, 0.2783]]}}, "notes_on_the_results": {"notes": ["DFT reaches this structure both by itself and after a learned potential has taken the relaxation's first steps. No distortion of lower symmetry was looked for, except any that an order of spins or orbitals brings, so the crystal may be unstable against one.", "The crystal's relaxation began in space group C2/m with 10 atoms in the primitive cell, and ended within 0.03 Å of the higher symmetry of space group Fm-3m.", "Through its 6 O, Li shares faces with 8 Ba, and corners with 6 Pu. Through its 12 O, Ba shares faces with 4 Li, 6 Ba and 4 Pu, and corners with 12 Ba. Through its 6 O, Pu shares faces with 8 Ba, and corners with 6 Li.", "Another structure of this formula, one from Alexandria in space group C2/m, is level with the crystal, and has nearly the same volume.", "Occupations of the f shells' natural orbitals, out of 1 for each spin, with U = 1 eV on Pu: Pu, majority 0.99, 0.52 × 3, 0.22 × 3 and minority 0.37 × 3, 0.20 × 3, 0.00. These 5f orbitals are found without spin–orbit coupling, which would mix them, so the real states are combinations of them.", "The electrons with a U may settle in several states, and this is the lowest that a search found in this cell."]}, "run_times": {"relaxation_and_ground_state": ["The learned potential PET-OMat, first guess at the structure, which DFT may not use (10 atoms): 9 s on 4 vCPUs (Intel Xeon).", "r²SCAN+U single point, 11 runs: from 10 s (10 atoms, 4×4×4 k-mesh, light settings) to 65 s (10 atoms, 4×4×4 k-mesh, spin-polarised) on 4 vCPUs (Intel Xeon), summing to 7.1 min.", "r²SCAN+U single point, 2 runs (10 atoms, 4×4×4 k-mesh, spin-polarised): 20 s each on 16 vCPUs (Intel Xeon).", "r²SCAN+U search for the lowest filling of the orbitals, 3 runs (spin-polarised, light settings): from 26 s (20 atoms, 8 k-points) to 1.9 min (10 atoms, 16 k-points) on 4 vCPUs (Intel Xeon), summing to 4.0 min.", "r²SCAN+U relaxation, 7 runs (spin-polarised): from 18 s (10 atoms, 48 k-points, 4 steps) to 3.3 min (20 atoms, 36 k-points, 17 steps) on 16 vCPUs, summing to 11 min.", "r²SCAN+U single point with band energies, 4 runs (20 atoms, spin-polarised): from 18 s (24 k-points, bands at 10 k-points) to 86 s (150 k-points, bands at 98 k-points) on 16 vCPUs (Intel Xeon), summing to 3.8 min.", "r²SCAN+U+SOC single point with band energies, 2 runs (20 atoms, 24 k-points): 2.3 min (bands at 10 k-points) and 32 min (with a search for the band edges over many further k-points) on 16 vCPUs (Intel Xeon).", "Together these used 14 vCPU-hours."]}}